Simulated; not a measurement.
{"formula": "LiZnP", "space_group": "F-43m", "property": "relaxed structure and ground state", "method": {"name": "vdW-DF-cx", "program": "VASP 6.6.1", "in_general": "The crystal is relaxed with density functional theory in VASP, a plane-wave PAW code, using vdW-DF-cx, a nonlocal van der Waals functional, with spin. DFT starts from a learned potential's guess (PET-MAD or PET-OMat) where that lies near the starting structure, and from the starting structure too where the guess goes far. A few collinear magnetic orders are tried wherever a moment survives, and the relaxation keeps the starting symmetry unless such an order lowers it. All this is at 0 K, for perfectly ordered crystals, without zero-point energy, spin–orbit coupling or a Hubbard U. VASP gives the energies, forces and stresses, and our own optimiser moves the atoms and the cell, with the stress corrected for the finite cutoff."}, "values": {"volume_Å3_per_atom": 15.46, "density_g_per_cm3": 3.7, "formation_energy_eV_per_atom": -0.547, "band_gap_eV": 1.25, "least_direct_gap_eV": 1.59, "magnetic_order": "none"}, "structure": {"cell": {"a": 5.704}, "sites": [["Li", "4a", 0, 0, 0], ["Zn", "4b", 0.5, 0.5, 0.5], ["P", "4c", 0.25, 0.25, 0.25]], "relaxed_in": "vdW-DF-cx", "starting_structure": "a measured one from the Crystallography Open Database", "before_relaxation": {"space_group": "F-43m", "cell": {"a": 5.779}, "sites": [["Li", "4a", 0, 0, 0], ["Zn", "4b", 0.5, 0.5, 0.5], ["P", "4c", 0.25, 0.25, 0.25]]}}, "measured": ["Measured at an unlisted temperature: a = 5.779 Å (Monatshefte für Chemie 80, 734, 1949; COD 1538772). The relaxed volume is 3.8% smaller."], "notes_on_the_results": {"notes": ["Relaxed LiZnP: space group F-43m, 3 atoms in the primitive cell, 15.46 Å³ per atom, 3.70 g/cm³", "Neighbours: Li has 4 P at 2.47 Å and 6 Zn at 2.85 Å [LiP₄ tetrahedron]. Zn has 4 P at 2.47 Å and 6 Li at 2.85 Å [ZnP₄ tetrahedron]. P has 4 Zn at 2.47 Å and 4 Li at 2.47 Å [PZn₄Li₄ cube].", "Formation energy: −0.547 eV per atom, from bcc Li (space group Im-3m), hcp Zn (space group P6_3/mmc) and black P (space group Cmce; measured enthalpies start from red P or else from white P, which lies higher).", "Magnetism: no moments survive from a start with parallel spins.", "Band gap (vdW-DF-cx): 1.25 eV, indirect, from Γ to X. The least direct gap is 1.59 eV, at Γ."]}, "run_times": {"this_calculation": ["VASP, vdW-DF-cx single point, 2 runs (3 atoms): 11 s (432 k-points) and 18 s (5×5×5 k-mesh, spin-polarised, light settings) on 16 vCPUs (AMD EPYC).", "The learned potential PET-OMat, finite-difference Hessian to precondition DFT's relaxation (3 atoms): 8 s on 4 vCPUs (AMD EPYC).", "VASP, vdW-DF-cx relaxation (3 atoms, 5×5×5 k-mesh, 3 steps): 26 s on 16 vCPUs (Intel Xeon).", "VASP, vdW-DF-cx single point with band energies (3 atoms, 6×6×6 k-mesh, bands at 56 k-points): 21 s on 16 vCPUs (Intel Xeon).", "Together these used 21 vCPU-minutes."]}}